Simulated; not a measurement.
{"fragment": "SiH3I", "formula": "SiH3I", "face": "Mo(111)", "about": "Part of a network of reactions for the thermal atomic layer deposition of Mo on itself. The slab was cut from the crystal at rev-vdW-DF2's lattice (a = 3.149 Å), and is 9.7 Å thick, with its lowest 50% of atoms held. In rev-vdW-DF2 its surface energy is 8% above that of the lowest face that was tried, (110). In rev-vdW-DF2's tests of this slab with Cl, CO and an adatom, a finer k-mesh than the energies' moved an energy of adsorption by up to 0.03 eV (1.5%), a wider cell (where the site was the same) by 0.010 eV (0.6%), and more held layers by 0.06 eV (3.7%), where the percentages are of those energies' mean size.", "method": "Plane-wave PAW DFT. rev-vdW-DF2 made the structures and vibrations, from starts that learned potentials proposed, and r²SCAN+rVV10, optB88-vdW and RPBE are single points on those structures. optB88-vdW is close kin to rev-vdW-DF2, so their agreement shows little, and RPBE has no dispersion, so it binds large fragments too weakly. A star marks what is adsorbed. Each fragment is alone in its cell on a clean face, where a film that grows is crowded and rough. Energies are electronic, with no zero-point energy unless they say so. The slab is Mo84, with its lowest 42 atoms held, in a cell of 1.20 nm² by 27.5 Å, with a dipole correction. Its k-mesh is 2×2 shifted for structures and 3×3 shifted for energies, which are extrapolated from a Gaussian smearing of 0.2 eV. Each energy had a search for lower electronic states. rev-vdW-DF2's also tested for a magnet, and the other methods have spin only where it found one. Free molecules and solids were relaxed in rev-vdW-DF2 too, in cells and meshes of their own, and each method has one cutoff for them and the slab. Atoms count as bonded within 1.22 times the sum of their covalent radii plus 0.1 Å, and hollows of different stacking aren't told apart. Wavenumbers are with the slab held still, so by the reduced mass the stretch of a bond to one of its atoms is too low, by up to about half where that atom is much the lighter.", "search": "The learned potential PET-MAD relaxed 40 starts, which were made by bringing the free molecule down onto the face, and as that could put its centre on the slab, 24 more that were docked. It then tried 16 changes to the lowest. Another learned potential relaxed 96 more starts. DFT relaxed 3 of the proposed structures.", "known_errors": ["Against 9 binding energies of H, O and small molecules on Ru, Rh and Ir, derived from measurements, the mean absolute error was 0.33 eV (29% of the mean size) in rev-vdW-DF2, 0.49 (43%) in r²SCAN+rVV10, 0.33 (29%) in optB88-vdW and 0.29 (25%) in RPBE. In rev-vdW-DF2, all of them were too strong. RPBE's error is mostly that of NH₃ and two alkanes, which it binds too weakly or not at all. In rev-vdW-DF2, 7 differences between them of over 0.2 eV (0.61 on average) were 25% off, and 100% had the right sign. So rev-vdW-DF2 missed our pass mark (0.2 eV and 25%, with differences under 50% off and 85% right in sign). Trends between faces are barely tested. No measured case had a halogen, a precursor or a large ligand, or was on Mo or a compound.", "A random 75 early fragments were searched again, about three times as hard and from another seed. In rev-vdW-DF2 that found a state over 0.1 eV lower (3% of a mean formation energy) in 6 of them, by at most 0.8 eV. The larger ones among them had had about 50 to 65 starts on PET-MAD, where later ones have 112."], "first_starts_that_became_something_else_on_PET-MAD": {"SiH* + 2 H* + I*": 18, "SiH2* + H* + I*": 14, "SiH3* + I*": 5, "SiH2I* + H*": 2}, "outcome": "No minimum was found in which it stays whole. In rev-vdW-DF2 the lowest of its starts relaxed to SiH* + 2 H* + I*.", "run_times": ["a search for a fragment's poses with the learned potential PET-MAD (89 atoms): 492 s on 16 vCPUs (AMD EPYC).", "relaxations with a learned potential, and not DFT (89 atoms): 33 s on one shared H100.", "rev-vdW-DF2 relaxation of a slab, 4 runs (84 to 89 atoms): 71 to 2,070 s each on 16 vCPUs (AMD EPYC, Intel Xeon).", "rev-vdW-DF2 single point on a slab, with a search for lower electronic states, 2 runs (84 atoms): 73 to 595 s each on 16 vCPUs (AMD EPYC, Intel Xeon).", "r²SCAN+rVV10 single point on a slab, with a search for lower electronic states (84 atoms): 220 s on 16 vCPUs (AMD EPYC).", "optB88-vdW single point on a slab, with a search for lower electronic states (84 atoms): 70 s on 16 vCPUs (AMD EPYC).", "RPBE single point on a slab, with a search for lower electronic states (84 atoms): 80 s on 16 vCPUs (AMD EPYC)."]}